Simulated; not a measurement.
{"formula": "Eu3IrO7", "space_group": "Cmcm", "property": "plasma frequency and Fermi velocity", "method": {"name": "r²SCAN", "program": "The DFT code and BoltzTraP2 26.3.1", "known_error": "In our tests on 28 metals, its plasma frequencies missed the measured ones by 13% in the median and were mostly too high, most of all in the magnets Fe and FeSn, at 1.7 and 2.6 times the measured."}, "notes": ["BoltzTraP2 interpolated the bands from 317 irreducible k-points. The sums over the Fermi surface are at 300 K, without spin–orbit coupling. The plasma frequency is Drude's, unscreened. All electrons are taken to have one mean free path λ, which isn't calculated. Correlations that make electrons heavier are left out.", "r²SCAN puts europium's filled 4f states too high, so the real crystal may be a semiconductor, with no Fermi surface.", "These are the figures of the magnetic order that is given, and can change much with that order.", "The remaining notes are on the crystal's structure and ground state.", "r²SCAN can make the volume of a compound of divalent Eu 5% too small. It also binds trivalent Eu too weakly, by about 0.6 eV for each Eu atom beyond its usual error, in our test against measurement.", "The magnetic orders were compared without spin–orbit coupling, which is strong on Ir, and can change which is lowest.", "r²SCAN can give a metal moments that are too large, or that the real one lacks, and can choose the wrong order."], "caution": "The crystal's structure or ground state is in some doubt; see the notes after the results.", "structure": {"cell": {"a": 10.791, "b": 7.303, "c": 7.442}, "sites": [["Eu", "4a", 0, 0, 0], ["Eu", "8g", 0.2259, 0.3013, 0.25], ["Ir", "4b", 0, 0.5, 0], ["O", "4c", 0, 0.4064, 0.25], ["O", "8g", 0.1316, 0.0276, 0.25], ["O", "16h", 0.1263, 0.3146, 0.5414]], "relaxed_in": "r²SCAN", "starting_structure": "a calculated one from the Materials Project"}, "values": {"plasma_frequency_eV": 0.59, "rms_fermi_velocity_1e5_m_per_s": 0.56, "resistivity_times_mean_free_path_1e-16_ohm_m2": 89.1, "lowest_plasma_frequency_eV": 0.49, "highest_plasma_frequency_eV": 0.74, "resistivity_times_mean_free_path_along_best_axis_1e-16_ohm_m2": 59.2, "resistivity_times_mean_free_path_along_worst_axis_1e-16_ohm_m2": 120, "spin_polarisation_of_current_percent": 100}, "ground_state": {"method": "r²SCAN", "program": "dft", "energy_above_hull_meV_per_atom": 0, "magnetic_order": "ferrimagnetic"}, "notes_on_the_results": {"notes": ["The plasma frequency is 0.74 eV along c, 0.51 along a and 0.49 along b, with a root mean square of 0.59.", "The resistivity times λ is 59.2 × 10⁻¹⁶ Ω m² along c, 119 along a and 120 along b, with a harmonic mean of 89.1.", "The mean plasma frequency is 0.59 eV for the majority spin and 0.00 eV for the minority spin, which add in squares. In these sums the two spins have 0.56 and 0.00 states per eV and atom. With one relaxation time, the current's spin polarisation is 100%, in favour of the majority spin.", "The remaining notes are on the crystal's structure and ground state.", "Its Eu has a moment of about 6 μB, which marks it as trivalent, or nearly so. The real trivalent ion has no moment in its ground state, since its orbital moment, which is left out here, cancels its spin. r²SCAN also puts its one empty majority-spin 4f level at or just above the Fermi level, which closes any real gap or makes it far too narrow.", "r²SCAN puts europium's filled 4f states too high, which often closes a gap, and then makes its magnetic order unreliable. In that functional the crystal's electrons nearly fill whole bands, so the real one may well be a semiconductor."]}, "run_times": {"this_property": ["r²SCAN single point with band energies, 8 runs (22 atoms, 300 k-points, spin-polarised): from 45 s (bands at 60 k-points) to 74 s (bands at 160 k-points) on 16 vCPUs (AMD EPYC), summing to 9.0 min.", "BoltzTraP2, band interpolation and Boltzmann transport, 3 runs (22 atoms, 15 bands): from 4 s (60 irreducible k-points) to 5 s (317 irreducible k-points) on 4 vCPUs (Intel Xeon), summing to 13 s.", "Together these used 2.4 vCPU-hours."]}}